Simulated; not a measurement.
{"formula": "Na2USnTe4", "space_group": "P2/m", "property": "orbital make-up of the electronic states", "method": {"name": "r²SCAN+rVV10, with Löwdin's projections of the states", "program": "our DFT code", "known_error": "In our tests on 61 crystals, our DFT code and VASP agreed within 0.05 eV on a centre and 1 point on a share nine times in ten, but another choice of orbitals often changes a share by 10 to 60% of itself, and typically moves a centre by 0.1 eV, or by 0.3 for an early metal's d and 0.7 for a metal's p."}, "notes": ["Our DFT code projects the states on free atoms' orbitals, made orthogonal by Löwdin's method, and our own script averages over energy, so counts and shares are approximate.", "A shell's centre is the mean energy of the middle 80% of its filled states, over all its element's atoms, and its marks are the means around their 10% and 90% points. Its count includes its share of the bonds, so a formally empty shell has one too.", "Energies are from the valence-band top, and states are counted down to −12 eV, or −17 for U 6d, Sn 5s, Sn 5p, Te 5s and Te 5p. A shell may have gaps between its marks, so its centre is a mean and needn't be a level. Weight in a distant band can pull a mark far out, and the centre too.", "In reality the 5f states of U are much changed by spin–orbit coupling and by correlation, which are left out, so their figures are only a rough guide.", "The shares of the highest filled and the lowest empty state are means over any states that are degenerate with them. Those within 0.3 eV can differ, since a flatter band nearby can outweigh that state.", "The rest of the states lies in shells that aren't named, such as most elements' outer s, or in no orbital, as between the atoms. Most metals' empty p shells aren't projected on, so their neighbours' counts and shares take in part of that weight.", "The d shell of U is wide enough to take in part of the neighbours' states, so its weight in the filled states can be too high.", "These states are calculated without spin–orbit coupling, which would split Sn 5p and Te 5p.", "The remaining notes are on the crystal's structure and ground state.", "A partly filled 5f shell has several states in r²SCAN, and a calculation can end in one that is up to 0.1 eV per atom above the lowest, with another gap and another ranking of the magnetic orders.", "The ground state's moments on uranium are the spins alone, without the orbital moments that spin–orbit coupling brings. The real moments on uranium, and their order, may be quite different, or they may vanish.", "Spin–orbit coupling, which is left out, splits the 5f bands of uranium, and may change the band gap markedly.", "r²SCAN+rVV10 can choose the wrong magnetic order, or give one to a crystal that really has none."], "caution": "The crystal's structure or ground state is in some doubt; see the notes after the results.", "structure": {"cell": {"a": 7.696, "b": 4.487, "c": 7.865, "beta": 109.11}, "sites": [["Na", "1a", 0, 0, 0], ["Na", "1f", 0, 0.5, 0.5], ["U", "1e", 0.5, 0.5, 0], ["Sn", "1g", 0.5, 0, 0.5], ["Te", "2m", 0.2641, 0, 0.7595], ["Te", "2n", 0.2654, 0.5, 0.2428]], "relaxed_in": "r²SCAN+rVV10", "starting_structure": "a calculated one from the Alexandria database"}, "values": {"filled_shells": {"U 6d": {"electrons_per_atom": 2.4, "centre_eV": null, "lower_mark_eV": null, "upper_mark_eV": -1.1}, "U 5f": {"electrons_per_atom": 2.9, "centre_eV": -0.9, "lower_mark_eV": -2.0, "upper_mark_eV": -0.4}, "Sn 5s": {"electrons_per_atom": 1.9, "centre_eV": -5.62, "lower_mark_eV": -9.0, "upper_mark_eV": -0.5}, "Sn 5p": {"electrons_per_atom": 1.9, "centre_eV": null, "lower_mark_eV": null, "upper_mark_eV": -1.9}, "Te 5s": {"electrons_per_atom": 1.7, "centre_eV": -10.8, "lower_mark_eV": -11.3, "upper_mark_eV": -9.1}, "Te 5p": {"electrons_per_atom": 4.6, "centre_eV": -2.28, "lower_mark_eV": -3.8, "upper_mark_eV": -1.1}}, "shares_within_0.3_eV_of_the_valence_band_top_percent": {"Te 5p": 44, "U 5f": 34, "Sn 5s": 14, "U 6d": 5, "Sn 5p": 1, "the rest": 2}, "shares_within_0.3_eV_of_the_conduction_band_bottom_percent": {"U 5f": 77, "Te 5p": 17, "U 6d": 1, "Sn 5s": 1, "Sn 5p": 1, "the rest": 3}, "shares_of_the_highest_filled_state_percent": {"Te 5p": 49, "U 5f": 33, "Sn 5s": 16, "the rest": 2}, "shares_of_the_lowest_empty_state_percent": {"U 5f": 87, "Te 5p": 9, "the rest": 4}, "other_spins_edge_below_the_valence_band_top_eV": 0.07, "other_spins_edge_above_the_conduction_band_bottom_eV": 1.04, "top_and_bottom_have_opposite_spins": false}, "ground_state": {"method": "r²SCAN+rVV10", "program": "our DFT code", "energy_above_hull_meV_per_atom": 12, "magnetic_order": "ferromagnetic", "kind_of_order_is_decided_in_this_method": false}, "notes_on_the_results": {"notes": ["Part of U 6d lies far down, among the s bands, which pull its lower mark down to −10.8 eV, and can pull its centre too, which comes out at −3.49 eV, so neither is given as a value.", "Part of Sn 5p lies far down, among the s bands, which pull its lower mark down to −10.5 eV, and can pull its centre too, which comes out at −3.81 eV, so neither is given as a value.", "The remaining notes are on the crystal's structure and ground state.", "The magnetic order is undecided, since the states that were compared may fill their orbitals differently.", "In r²SCAN+rVV10, a gap as narrow as this crystal's is often half the real one, or less."]}, "run_times": {"this_property": ["Our DFT code, r²SCAN+rVV10 single point with density of states, 2 runs (8 atoms, 832-point k-mesh for the density of states, spin-polarised): 49 s (112 k-points) and 6.7 min (324 k-points) on 16 vCPUs."]}}